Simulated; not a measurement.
{"formula": "BaFe3As3", "space_group": "P2_1/m", "property": "magnetic ground state among collinear orders", "method": {"name": "r²SCAN", "program": "dft", "known_error": "On metals of V to Ni other than oxides and halides in our tests, it told rightly whether a magnet has a net moment or is an antiferromagnet in 82 of 96, made strong magnets' net moments 14% too large on average, and gave moments to 13 of 22 that have no magnetic order. Its competing phases and elements may have used any of our builds. Put on one zero, their energies agreed within 0.13 meV per atom in nine of ten, but about one magnetic run in fifty ended in another state."}, "notes": ["The moments are spins alone, and a site's is that within a sphere whose radius is about 0.4 of its atom's shortest bond.", "A label such as Fe1 counts that element's sites, in the structure's order.", "The polarisation is averaged over about 0.1 eV.", "Moments that are too large can reverse the polarisation's sign, as they do in iron.", "r²SCAN puts the magnetic metals Cr, Fe and Co too low in energy beside many of their compounds, so one that has been made can seem unstable, most of all where that element is among its competing phases.", "In our tests r²SCAN made most magnetic metals' net moments too large, a few by over half. A weak moment can be several times too large, and even a large one may not be real."], "caution": "Some of these results are doubtful; see the notes after them.", "values": {"magnetic_order": "ferromagnetic", "kind_of_order_is_decided_in_this_method": false, "net_moment_μB_per_formula_unit": 7.72, "magnetisation_T": 0.62, "site_moments_μB": {"Fe1": 2.83, "Fe3": 2.51, "Fe2": 2.57, "As2": -0.04, "As3": -0.06, "As1": -0.07}, "spin_polarisation_at_fermi_level_percent": 4, "list_of_orders_from_another_structure_or_filling": [{"order": "spins opposed in 1/3 of the Fe–Fe pairs at 2.60 Å and 2/3 at 6.26 Å", "energy_meV_per_magnetic_atom": -4.6}, {"order": "spins opposed in 1/3 of the Fe–Fe pairs at 2.60 Å and 1/3 at 6.26 Å", "energy_meV_per_magnetic_atom": -3.0}, {"order": "spins opposed in none of the Fe–Fe pairs at 2.60 Å and 2/3 at 6.26 Å", "energy_meV_per_magnetic_atom": -1.3}, {"order": "parallel spins", "energy_meV_per_magnetic_atom": 0}, {"order": "spins opposed in all of the Fe–Fe pairs at 2.60 Å and 1/3 at 6.26 Å", "energy_meV_per_magnetic_atom": 0.4}]}, "structure": {"cell": {"a": 8.745, "b": 4.277, "c": 8.906, "beta": 118.91}, "sites": [["Ba", "2e", 0.1732, 0.25, 0.3276], ["Fe", "2e", 0.3872, 0.25, 0.0283], ["Fe", "2e", 0.4641, 0.25, 0.7927], ["Fe", "2e", 0.7089, 0.25, 0.1658], ["As", "2e", 0.155, 0.25, 0.7198], ["As", "2e", 0.5698, 0.25, 0.3493], ["As", "2e", 0.7756, 0.25, 0.9407]], "relaxed_in": "r²SCAN", "starting_structure": "a calculated one from the Alexandria database"}, "ground_state": {"method": "r²SCAN", "program": "dft", "energy_above_hull_meV_per_atom": 44}, "notes_on_the_results": {"notes": ["By their coarse meshes of k-points, the list's energies can be several meV off.", "The runs in the list of orders had another structure, spin state or filling of the orbitals than the ground state, so their energies don't measure the coupling of its spins.", "The crystal's relaxation began in space group P6_3/m with 14 atoms in the primitive cell, and didn't keep that symmetry.", "The magnetic order is undecided, since an order that lay near or below parallel spins in rougher runs has no final run on this structure. The values are for the lowest that has one.", "This is the lowest state found from 14 collinear starts. The list's distances and energies, per Fe, are from rougher runs with fewer k-points, on the structure to which parallel spins first relaxed. With the two compared states relaxed and with the full k-points, the best other state (spins opposed in 1/3 of the pairs at 2.60 Å and 1/3 at 6.26 Å) lies 40 meV per Fe higher. The list leaves out further states, from +2.6 up.", "Parallel spins gain 88 meV per Fe by a distortion that changes the crystal's symmetry, to which an opposed order led.", "Another order, which lay 4.6 meV per Fe below parallel spins in the rougher runs, has no final run on this state's structure. So their lead may be smaller."]}}